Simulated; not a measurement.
{"formula": "Mn2NiAuN", "space_group": "P4/mmm", "property": "plasma frequency and Fermi velocity", "method": {"name": "r²SCAN", "program": "The DFT code and BoltzTraP2 26.3.1", "known_error": "In our tests on 28 metals, its plasma frequencies missed the measured ones by 13% in the median and were mostly too high, most of all in the magnets Fe and FeSn, at 1.7 and 2.6 times the measured."}, "notes": ["BoltzTraP2 interpolated the bands from 999 irreducible k-points. The sums over the Fermi surface are at 300 K, without spin–orbit coupling. The plasma frequency is Drude's, unscreened. All electrons are taken to have one mean free path λ, which isn't calculated. Correlations that make electrons heavier are left out.", "These are the figures of the magnetic order that is given, and can change much with that order.", "The remaining notes are on the crystal's structure and ground state.", "r²SCAN can give a metal moments that are too large, or that the real one lacks, and can choose the wrong order.", "r²SCAN's large moments on Mn made several metals' volumes over 5% too large in our tests."], "structure": {"cell": {"a": 4.02, "c": 3.826}, "sites": [["Mn", "2e", 0, 0.5, 0.5], ["Ni", "1a", 0, 0, 0], ["Au", "1c", 0.5, 0.5, 0], ["N", "1b", 0, 0, 0.5]], "relaxed_in": "r²SCAN", "starting_structure": "a calculated one from the Open Quantum Materials Database"}, "values": {"plasma_frequency_eV": 3.27, "rms_fermi_velocity_1e5_m_per_s": 3.6, "resistivity_times_mean_free_path_1e-16_ohm_m2": 17.6, "lowest_plasma_frequency_eV": 2.09, "highest_plasma_frequency_eV": 3.72, "resistivity_times_mean_free_path_along_best_axis_1e-16_ohm_m2": 13.6, "resistivity_times_mean_free_path_along_worst_axis_1e-16_ohm_m2": 42.3}, "ground_state": {"method": "r²SCAN", "program": "dft", "energy_above_hull_meV_per_atom": 0, "magnetic_order": "antiferromagnetic"}, "notes_on_the_results": {"notes": ["The plasma frequency is 3.72 eV in the ab plane and 2.09 along c, with a root mean square of 3.27. On their own k-mesh, these sums have 0.39 states per eV and atom at the Fermi level.", "The resistivity times λ is 13.6 × 10⁻¹⁶ Ω m² in the ab plane and 42.3 along c, with a harmonic mean of 17.6."]}, "run_times": {"this_property": ["r²SCAN single point with band energies, 8 runs (10 atoms, 720 k-points, spin-polarised): from 14 s (bands at 72 k-points) to 33 s (bands at 320 k-points) on 16 vCPUs (AMD EPYC), summing to 3.4 min.", "BoltzTraP2, band interpolation and Boltzmann transport, 4 runs (10 atoms, 10 bands): from 6 s (72 irreducible k-points) to 14 s (999 irreducible k-points) on 4 vCPUs (AMD EPYC), summing to 34 s.", "Together these used 57 vCPU-minutes."]}}